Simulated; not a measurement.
{"formula": "Cd2(SO4)(OH)2", "space_group": "C2/c", "property": "point defect", "of": {"defect": "Cl on O's site", "site": ["O", "8f", 0.1816, 0.1335, 0.7995]}, "method": {"name": "HSE06 supercell at one k-point, with the atoms held where r²SCAN left them after a search in PBEsol, and corrected for its size", "program": "VASP 6.6.1, with our DFT code for the band gap and the permittivities, and pydefect 0.10.1 for the correction"}, "notes": ["Charges from +1 to −1 were calculated, in a supercell of 88 atoms whose images lie 10.1 Å apart. There, at one mean-value k-point, away from Γ, VASP relaxed twelve defect structures with PBEsol, and then, with r²SCAN, the best at each charge that the defect held. A relaxation stops, often at its first step in the second functional, once it is predicted to gain under 4 meV more in the first or 8 meV in the second, and that gain is counted. One that runs out of steps may have up to 50 meV left. The size correction (after Kumagai and Oba) uses a static permittivity of 7.0 to 8.1 by axis. Of three sites it is on the one that is lowest at a charge of +1, by 1.20 and 1.26 eV in PBEsol. Its other charges were started only there, and on another site its levels may differ.", "Only the nearest neighbours are listed, so longer bonds may be left out.", "The remaining notes are on the crystal's structure and ground state.", "The gap in r²SCAN is typically 20 to 30% too narrow, by our tests."], "caution": "Some of these results are doubtful; see the notes after them.", "structure": {"cell": {"a": 11.602, "b": 7.753, "c": 6.485, "beta": 116.74}, "sites": [["Cd", "8f", 0.2487, 0.0974, 0.1866], ["H", "8f", 0.0904, 0.1398, 0.6931], ["S", "4e", 0, 0.3132, 0.25], ["O", "8f", 0.0417, 0.2056, 0.108], ["O", "8f", 0.1093, 0.4248, 0.4058], ["O", "8f", 0.1816, 0.1335, 0.7995]], "relaxed_in": "r²SCAN", "starting_structure": "a calculated one from the Materials Project"}, "values": {"host_band_gap_eV": 4.57, "stable_charges": [1, -1], "transition_levels": [{"charges": "+1/-1", "above_valence_band_eV": 3.96, "below_conduction_band_eV": 0.61}]}, "ground_state": {"method": "r²SCAN", "program": "our DFT code", "energy_above_hull_meV_per_atom": 0, "magnetic_order": "none"}, "notes_on_the_results": {"notes": ["VASP then ran HSE06 on four of the defect's structures and on the perfect cell, with the atoms held. Those are the states that were stable in r²SCAN or might become so, and the hybrid hasn't tested any other charge. The valence-band top is the perfect cell's highest level, moved by r²SCAN's step from its k-point to the true top, and the gap of 4.6 eV is HSE06's by our DFT code.", "As the Fermi level rises through the gap, the defect's charge goes from +1 to −1. (+1/−1) lies 3.96 eV above the valence-band top and 0.61 eV below the conduction-band bottom. It takes more than one electron at once (negative U), and there the charge 0 lies 0.51 eV higher by a hydrogen-like estimate.", "Counting from the valence-band top, the study from r²SCAN's energies, in the same gap, has (+1/−1) at 3.82 eV.", "At a charge of +1, it has 1 H at 1.86 Å and 3 Cd at 2.56 to 2.64 Å, where O had 1 H at 0.97 Å and 3 Cd at 2.20 to 2.29 Å, and lies 0.4 Å off the site, and one H atom has moved 1.3 Å away from the defect's site. At a charge of −1, it has 3 Cd at 2.48 to 2.63 Å, 1 H at 2.50 Å and 3 O at 2.72 to 3.02 Å, where O had 1 H at 0.97 Å, 3 Cd at 2.20 to 2.29 Å and 2 O at 2.80 to 3.05 Å (of which 1 H is now 3.19 Å away), and lies 0.6 Å off the site, and one H atom has moved 2.9 Å away from the defect's site.", "At a charge of −1 the extra electrons spread widely from each of the search's usual starting structures that settled in PBEsol, whose conduction band lies too low. So three distorted starting structures were relaxed again at a k-point where that band lies 0.94 eV higher. The lowest structure that kept those electrons localised was relaxed in r²SCAN at the usual k-point, and kept them there too.", "HSE06 often makes so wide a gap too narrow, by a few tenths of an eV or, in the widest, by over 2 eV, so levels may lie further from one edge or both than is given, and one just inside the true gap may be missed."], "on_the_method": {"known_error": "Twenty donors' levels were 0.13 eV from measured ones on average, but the eight deeper than 0.1 eV were 0.3 off and the worst 1.2."}}, "run_times": {"this_property": ["Our DFT code, r²SCAN single point (22 atoms, 36 k-points): 15 s on 4 vCPUs (Intel Xeon).", "Our DFT code, HSE06 single point with band energies (22 atoms, 3×3×3 k-mesh, bands at 1 k-point): 52 s on 16 vCPUs (AMD EPYC).", "Our DFT code, r²SCAN single point with band energies (22 atoms, 75 k-points, bands at 4 k-points): 21 s on 4 vCPUs (Intel Xeon).", "Our DFT code, r²SCAN DFPT Γ-point phonons, permittivity and Born charges with their ground state (22 atoms, 36 k-points, further k-points of its own for the field's response): 46 s on 16 vCPUs (AMD EPYC).", "pydefect, finite-size charge corrections, 21 runs: 2 to 4 s each on 4 vCPUs, summing to 55 s.", "Its runs, timed or not, include those on the perfect crystal, and the semilocal search for the defect's structures."]}}